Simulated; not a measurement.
{"formula": "Ba6SeS5", "space_group": "C2/m", "property": "relaxed structure and formation energy", "method": {"name": "r²SCAN+rVV10", "program": "dft", "known_error": "On compounds with a large volume per atom in our tests, it missed measured formation enthalpies by 0.06 eV per atom and volumes by 1.7% on average. Its competing phases and elements may have used any of our builds. Put on one zero, their energies agreed within 0.13 meV per atom in nine of ten, but about one magnetic run in fifty ended in another state."}, "notes": ["A learned potential took the relaxation's first steps, and DFT finished it. No distortion of lower symmetry was looked for, except any that an order of spins or orbitals brings, so the crystal may be unstable against one.", "The hull is built from a list of measured and predicted phases of these elements, in the same method. Most of those were relaxed by a learned potential and then loosely by DFT, which in a few left the potential's cell as it was.", "A label such as Ba1 counts that element's sites, in the structure's order.", "The formation energy is relative to bcc Ba, trigonal Se and orthorhombic S₈.", "Our list of phases has no other structure of this formula, so none was compared.", "The gap in r²SCAN+rVV10 is typically 20 to 30% too narrow, by our tests."], "structure": {"cell": {"a": 7.873, "b": 13.637, "c": 7.872, "beta": 109.48}, "sites": [["Ba", "4i", 0.2542, 0, 0.7465], ["Ba", "8j", 0.2465, 0.3306, 0.7478], ["Se", "2a", 0, 0, 0], ["S", "2d", 0, 0.5, 0.5], ["S", "4g", 0, 0.3332, 0], ["S", "4h", 0, 0.1658, 0.5]], "relaxed_in": "r²SCAN+rVV10", "before_relaxation": {"source": "a calculated one from the Alexandria database", "space_group": "C2/m", "cell": {"a": 7.958, "b": 13.782, "c": 7.954, "beta": 109.48}, "sites": [["Ba", "4i", 0.2542, 0, 0.7463], ["Ba", "8j", 0.2464, 0.3306, 0.7479], ["Se", "2a", 0, 0, 0], ["S", "2d", 0, 0.5, 0.5], ["S", "4g", 0, 0.3333, 0], ["S", "4h", 0, 0.1659, 0.5]]}}, "values": {"formation_energy_eV_per_atom": -2.436, "energy_above_hull_meV_per_atom": 3, "cohesive_energy_eV_per_atom": 5.06, "band_gap_eV": 2.45, "gap_is_direct": false, "least_direct_gap_eV": 2.57, "density_g_per_cm3": 4.43, "volume_Å3_per_atom": 33.2, "magnetic_order": "none", "dimensions_of_bonding": 3, "is_polar": false, "nearest_neighbours_Å": {"Ba–S": 3.16, "Ba–Se": 3.26}, "neighbours": {"Ba1": "5 S (1 at 3.16 and 4 at 3.21 Å) and 1 Se at 3.26 Å [BaS₅Se octahedron]", "Ba2": "5 S (1 at 3.18, 2 at 3.21 and 2 at 3.22 Å) and 1 Se at 3.26 Å [BaS₅Se octahedron]", "Se": "6 Ba at 3.26 Å", "S1": "6 Ba (2 at 3.16 and 4 at 3.22 Å)", "S2": "6 Ba at 3.21 Å", "S3": "6 Ba (2 at 3.18, 2 at 3.21 and 2 at 3.22 Å)"}, "lowest_mixture_of_other_formulas": [{"formula": "BaS", "space_group": "Fm-3m", "share_of_atoms": 0.833, "formation_energy_eV_per_atom": -2.448, "structure_is_from": "the Materials Project"}, {"formula": "BaSe", "space_group": "Fm-3m", "share_of_atoms": 0.167, "formation_energy_eV_per_atom": -2.395, "structure_is_from": "the Materials Project"}], "energy_above_that_mixture_meV_per_atom": 3}, "notes_on_the_results": {"notes": ["Through its 1 Se and 5 S, each Ba shares edges with 12 Ba, and corners with 6 Ba (Ba–S/Se–Ba 178 to 180°).", "The relaxed crystal is itself among the listed phases, one from Alexandria.", "No moments survive from a start with parallel spins.", "The band gap is indirect, from Γ to the zone-boundary point k = (0.5, 0.5, −0.5). The least direct gap lies at the zone-boundary point k = (0.5, 0.5, −0.5). Here k is in the reciprocal axes of the conventional cell."]}, "run_times": {"relaxation_and_ground_state": ["The learned potential PET-MAD, first guess at the structure, which DFT may not use (12 atoms): 14 s on 4 vCPUs (AMD EPYC).", "r²SCAN+rVV10 single point (12 atoms, 3×3×3 k-mesh, spin-polarised): 13 s on 4 vCPUs (AMD EPYC).", "r²SCAN+rVV10 single point (12 atoms, 96 k-points): 9 s on 16 vCPUs (AMD EPYC).", "r²SCAN+rVV10 relaxation (12 atoms, 3×3×3 k-mesh, 5 steps): 9 s on 16 vCPUs (AMD EPYC).", "r²SCAN+rVV10 single point with band energies, 2 runs (12 atoms, 3×3×3 k-mesh): 10 s (bands at 45 k-points) and 11 s (bands at 80 k-points) on 16 vCPUs (AMD EPYC).", "r²SCAN+rVV10 single point with band energies (12 atoms, 3×3×3 k-mesh, bands at 11 k-points): 8 s on 4 vCPUs (AMD EPYC).", "Together these used 13 vCPU-minutes."]}}